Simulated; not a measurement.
{"formula": "Sc4Co4Ge7", "space_group": "I4/mmm", "property": "relaxed structure and formation energy", "method": {"name": "r²SCAN", "program": "dft", "known_error": "On magnetic metals in our tests, it missed measured formation enthalpies by 0.08 eV per atom and volumes by 2% on average. Its competing phases and elements may have used one too. Put on one zero, their energies agreed within 0.13 meV per atom in nine of ten, but about one magnetic run in fifty ended in another state."}, "notes": ["A learned potential took the relaxation's first steps, and DFT finished it. No distortion of lower symmetry was looked for, except any that an order of spins or orbitals brings, so the crystal may be unstable against one.", "The hull is built from a list of measured and predicted phases of these elements, in the same method. Most of those were relaxed by a learned potential and then loosely by DFT, which in a few left the potential's cell as it was.", "In our tests the cohesive energies of 22 transition metals missed by 0.4 eV per atom on average, and a compound carries its elements' errors in proportion.", "The states at the Fermi level are averaged over about 0.1 eV.", "A label such as Sc1 counts that element's sites, in the structure's order.", "The formation energy is relative to hcp Sc (ferromagnetic in r²SCAN, unlike the real metal; the moments lower it by about 40 meV per atom), ferromagnetic fcc Co (lower in r²SCAN than its usual form) and diamond Ge.", "Our list of phases has no other structure of this formula, so none was compared.", "r²SCAN puts the magnetic metals Cr, Fe and Co too low in energy beside many of their compounds, so one that has been made can seem unstable, most of all where that element is among its competing phases. In our tests, the formation energies of CoSb, Co₂P, Zr₂Co, HfCo₂, FeGe, FeSi and Cr₃Si lay about 0.1 to 0.2 eV per atom above measured ones, but those of Pt's alloys with Cr or Fe (CrPt₃, FePt, FePt₃ and Fe₃Pt) lay about as far below."], "caution": "Some of these results are doubtful; see the notes after them.", "structure": {"cell": {"a": 13.186, "c": 5.206}, "sites": [["Sc", "8h", 0.3597, 0.3597, 0], ["Sc", "8i", 0.1961, 0, 0], ["Co", "16k", 0.1479, 0.6479, 0.25], ["Ge", "4e", 0, 0, 0.25], ["Ge", "8h", 0.2064, 0.2064, 0], ["Ge", "8i", 0.4065, 0, 0], ["Ge", "8j", 0.2096, 0.5, 0]], "relaxed_in": "r²SCAN", "before_relaxation": {"source": "a calculated one from the Materials Project", "space_group": "I4/mmm", "cell": {"a": 13.26, "c": 5.229}, "sites": [["Sc", "8h", 0.3603, 0.3603, 0], ["Sc", "8i", 0.1961, 0, 0], ["Co", "16k", 0.1481, 0.6481, 0.25], ["Ge", "4e", 0, 0, 0.2476], ["Ge", "8h", 0.207, 0.207, 0], ["Ge", "8i", 0.4062, 0, 0], ["Ge", "8j", 0.2087, 0.5, 0]]}}, "values": {"formation_energy_eV_per_atom": -0.565, "energy_above_hull_meV_per_atom": 0, "cohesive_energy_eV_per_atom": 4.71, "band_gap_eV": 0.0, "states_at_fermi_level_per_eV_per_atom": 0.51, "unenhanced_sommerfeld_coefficient_mJ_per_K2_per_mol_of_atoms": 1.2, "density_g_per_cm3": 6.78, "volume_Å3_per_atom": 15.09, "magnetic_order": "antiferromagnetic", "kind_of_order_is_decided_in_this_method": true, "net_moment_μB_per_formula_unit": 0.0, "dimensions_of_bonding": 3, "is_polar": false, "nearest_neighbours_Å": {"Co–Ge": 2.45, "Ge–Ge": 2.47, "Sc–Ge": 2.71}, "neighbours": {"Sc1": "7 Ge at 2.71 to 2.92 Å, 4 Co at 3.08 Å and 4 Sc at 3.28 Å", "Sc2": "7 Ge at 2.72 to 2.89 Å, 4 Co at 3.12 Å and 6 Sc (4 at 3.28 and 2 at 3.66 Å)", "Co": "6 Ge (4 at 2.45 and 2 at 2.48 Å), 2 Co at 2.60 Å and 4 Sc (2 at 3.08 and 2 at 3.12 Å) [distorted icosahedron]", "Ge1": "2 Ge at 2.60 Å (180° apart) and 8 Sc (4 at 2.89 and 4 at 2.92 Å)", "Ge2": "4 Co at 2.45 Å and 5 Sc (2 at 2.72, 1 at 2.86 and 2 at 2.88 Å)", "Ge3": "4 Co at 2.45 Å, 1 Ge at 2.47 Å and 1 Sc at 2.78 Å", "Ge4": "4 Co at 2.48 Å and 4 Sc (2 at 2.71 and 2 at 2.88 Å)"}, "lowest_mixture_of_other_formulas": [{"formula": "ScCoGe2", "space_group": "Pbam", "share_of_atoms": 0.633, "formation_energy_eV_per_atom": -0.521, "structure_is_from": "the Materials Project"}, {"formula": "Sc3Co2Ge4", "space_group": "C2/m", "share_of_atoms": 0.225, "formation_energy_eV_per_atom": -0.666, "structure_is_from": "Alexandria"}, {"formula": "Sc4Co7Ge6", "space_group": "Im-3m", "share_of_atoms": 0.142, "formation_energy_eV_per_atom": -0.536, "structure_is_from": "the Materials Project"}], "energy_above_that_mixture_meV_per_atom": -9}, "notes_on_the_results": {"notes": ["The relaxed crystal is itself among the listed phases, one from the Materials Project, and the Materials Project or the COD lists a sample in its space group.", "DFT often gives a metal weak moments that the real one lacks, so this one's may not be real."]}, "run_times": {"relaxation_and_ground_state": ["The learned potential PET-OMat, first guess at the structure, which DFT may not use (30 atoms): 13 s on 4 vCPUs (AMD EPYC).", "r²SCAN single point, 2 runs (30 atoms, 24 k-points, spin-polarised): 60 to 62 s each on 4 vCPUs (AMD EPYC).", "r²SCAN single point, 19 runs: from 17 s (30 atoms, 160 k-points, light settings) to 3.3 min (30 atoms, 160 k-points, spin-polarised, light settings) on 16 vCPUs (AMD EPYC), summing to 35 min.", "r²SCAN relaxation, 5 runs (30 atoms, 81 k-points, spin-polarised): from 47 s to 1.7 min (both of those: 5 steps) on 16 vCPUs (AMD EPYC), summing to 5.7 min.", "r²SCAN single point, 3 runs (30 atoms, 160 k-points, spin-polarised, light settings): 4.9 to 17 min each on 16 vCPUs (AMD EPYC), summing to 31 min.", "r²SCAN single point, 9 runs (30 atoms, 160 k-points, spin-polarised, light settings): 7.0 to 15 min each on 32 vCPUs, summing to 95 min.", "r²SCAN single point, with its SCF unconverged, 2 runs (30 atoms, 160 k-points, spin-polarised, light settings): 17 to 28 min each on 16 vCPUs (AMD EPYC).", "r²SCAN single point with band energies (30 atoms, 192 k-points, bands at 82 k-points, spin-polarised): 2.9 min on 16 vCPUs (AMD EPYC).", "Together these used 83 vCPU-hours."]}}